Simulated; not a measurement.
{"formula": "Mn6Ge2N", "space_group": "P-4m2", "property": "magnetocrystalline anisotropy and orbital moments", "method": {"name": "r²SCAN with spin–orbit coupling, in the projected form, by second variation, summed by tetrahedra, without the spins' canting", "program": "dft", "known_error": "On 20 ferromagnetic metals in our tests, given their measured structures and orders, it had the measured easy direction for 16 and the anisotropy constant within a factor of two for 10, but another order can reverse its sign. r²SCAN has no unique form for spins that can tilt. On 60 random magnets with small cells, in the DFT code but with smearing, older PAW data and coarser k-meshes, the spin–orbit part in its multicollinear form, which we trust less, differed from the projected form's by a median of 21%, and had the other sign for 6."}, "notes": ["The remaining notes are on the crystal's structure and ground state.", "A non-collinear magnetic order, of which none was calculated, may be lower.", "r²SCAN can give a metal moments that are too large, or that the real one lacks, and can choose the wrong order.", "r²SCAN's large moments on Mn made several metals' volumes over 5% too large in our tests."], "caution": "Some of these results are doubtful; see the notes after them.", "values": {"anisotropy_constant_MJ_per_m3": -0.36, "anisotropy_energy_meV_per_magnetic_atom": -0.046, "easy_plane_at_right_angles_to": "c", "direction_is_clear_of_the_k_point_error": true, "orbital_moments_μB": {"spins along c": {"Mn3": 0.013, "Mn2": 0.003, "Mn1": 0.015}, "spins along a": {"Mn3": 0.01, "Mn2": 0.012, "Mn1": 0.007}}}, "structure": {"cell": {"a": 3.946, "c": 7.921}, "sites": [["Mn", "2e", 0, 0, 0.2565], ["Mn", "2g", 0, 0.5, 0.0154], ["Mn", "2g", 0, 0.5, 0.4899], ["Ge", "2f", 0.5, 0.5, 0.2658], ["N", "1a", 0, 0, 0]], "relaxed_in": "r²SCAN", "starting_structure": "a calculated one, made by putting other elements into a structure from the Materials Project or the Crystallography Open Database and relaxing it with the learned potential PET-OMat"}, "ground_state": {"method": "r²SCAN", "program": "dft", "energy_above_hull_meV_per_atom": 20, "magnetic_order": "antiferromagnetic"}, "notes_on_the_results": {"notes": ["In the calculated order, spins are opposed in all of the Mn1–Mn3 pairs at 2.70 Å and in all of the Mn1–Mn2 pairs at 2.75 Å. An element's sites are numbered as they come in the structure. The real crystal's pattern can be another.", "Spin–orbit coupling is added to the collinear state by second variation. In r²SCAN the spin moments within atomic spheres are Mn3 ±3.66, Mn2 ±3.24, Mn1 ±3.31, Ge ±0.03 μB.", "The spins lie in the plane at right angles to c. Along c they cost 0.046 meV per magnetic atom more, so K = −0.361 MJ/m³, to within about 0.007 from the k-points and how they are summed.", "In meV per magnetic atom, the energy along a less that along c is made of +0.002 from spin–orbit coupling in second variation with smearing, +0.001 from removing the smearing and −0.049 from the dipolar fields between the atoms (without a sample's shape). Half the change in each element's spin–orbit energy is Mn +0.015, Ge −0.012, N −0.001. That splits what two elements cause together equally between them, and would add up to the first part if second order were exact.", "Orbital moments are means over a site's atoms, projected on orthogonalised (Löwdin) atomic orbitals, in second variation, and positive where parallel to the atom's spin.", "The elements' parts nearly cancel, so second variation may be far off a self-consistent result.", "The dipolar part is summed over the spin density of the run without spin–orbit coupling. It leaves out each atom's field on itself, taking an atom to be all the points that lie nearest to it. With touching spheres as the atoms, it would be −0.050 meV per magnetic atom, in place of −0.049.", "In its projected form, r²SCAN sees the spin density only along the direction that is being tested, so a tilt of the spins away from that direction has no exchange field. Symmetry lets the spins cant when they lie along some of these directions. The projected form leaves out the energy of that canting, which can exceed the whole anisotropy, and reverse its sign.", "The finest k-mesh has 1,600 points. The directions' energies are summed on it by tetrahedra, which have no smearing but converge more slowly with the k-mesh. The density, the spin and orbital moments and the elements' shares have a Gaussian smearing of 0.1 eV. The PAW data and the cutoff, of 561 eV, are the defaults of the DFT code.", "The anisotropy is for 0 K, and includes the dipolar energy. We haven't tested the orbital moments against measurements. The anisotropy belongs to the distorted crystal, and can be quite different in space group P4/mmm, with which the relaxation began.", "The remaining notes are on the crystal's structure and ground state.", "The crystal's relaxation began in space group P4/mmm with 9 atoms in the primitive cell, and didn't keep that symmetry."]}, "run_times": {"this_property": ["r²SCAN single point (18 atoms, 200 k-points, spin-polarised): 57 s on 8 vCPUs (Intel Xeon).", "NumPy and SciPy, dipolar sum over the spin density: 13 s on 8 vCPUs (Intel Xeon).", "r²SCAN single point with force-theorem magnetic anisotropy, continued from the converged state (18 atoms, 200 k-points, 1,600-point k-mesh for the non-self-consistent bands, spin-polarised): 16 min on 8 vCPUs (Intel Xeon).", "Together these used 2.3 vCPU-hours."]}}